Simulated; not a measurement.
{"formula": "SrP3", "space_group": "C2/m", "property": "point defect", "of": {"defect": "P vacancy", "site": ["P", "4i", 0.3275, 0, 0.3396]}, "method": {"name": "r²SCAN supercell at one k-point, searched from several starting structures in PBEsol, corrected for its size, and set against HSE06's band edges", "program": "VASP 6.6.1, with our DFT code for the band edges and the permittivity, and pydefect 0.10.1 for the correction"}, "caution": "Some of these results are doubtful; see the notes after them.", "values": {"host_band_gap_eV": 0.97, "stable_charges": [1, 0], "further_charges_may_be_stable": true, "transition_levels": [{"charges": "+1/0", "above_valence_band_eV": 0.94, "below_conduction_band_eV": 0.03, "kind": "shallow donor"}], "formation_energy_with_fermi_level_at_valence_band_top_eV": {"+1": 0.16, "0": 1.1, "-1": 2.43}, "formation_energy_with_fermi_level_in_mid_gap_eV": 0.64, "growth_for_these_energies": {"favours_the_defect": "most", "chemical_potentials_from_elements_at_0_K_eV": {"P": -0.27}, "in_equilibrium_with": ["solid SrP₂ from the Materials Project"]}, "opposite_growth": {"chemical_potentials_from_elements_at_0_K_eV": {"P": -0.06}, "in_equilibrium_with": ["solid Sr₃P₁₄ from the Materials Project"], "adds_to_formation_energy_eV": 0.22}}, "structure": {"cell": {"a": 11.533, "b": 7.442, "c": 8.612, "beta": 103.82}, "sites": [["Sr", "4i", 0.0423, 0, 0.2401], ["Sr", "4i", 0.2933, 0, 0.7234], ["P", "4i", 0.3275, 0, 0.3396], ["P", "4i", 0.4154, 0, 0.1338], ["P", "8j", 0.0976, 0.263, 0.5235], ["P", "8j", 0.1513, 0.2476, 0.987]], "relaxed_in": "r²SCAN", "starting_structure": "a calculated one from the Materials Project"}, "ground_state": {"method": "r²SCAN", "program": "our DFT code", "energy_above_hull_meV_per_atom": 0, "magnetic_order": "none"}, "notes_on_the_results": {"notes": ["Charges from +3 to −1 were calculated, in a supercell of 48 atoms whose images lie 9.9 Å apart. There, at one mean-value k-point, away from Γ, VASP relaxed 17 defect structures with PBEsol, and then, with r²SCAN, the best at each charge that the defect held. A relaxation stops, often at its first step in the second functional, once it is predicted to gain under 4 meV more in the first or 8 meV in the second, and that gain is counted. One that runs out of steps may have up to 50 meV left. The size correction (after Kumagai and Oba) uses a static permittivity of 12.3 to 17.6 by axis. Of three sites it is on the one that is lowest at a charge of +1, by 0.83 and 0.87 eV in PBEsol. Its other charges were started only there, and on another site its levels may differ. Of the four sites that P has, only three were calculated.", "Aligned by the mean electrostatic potential, HSE06's valence-band top lies 0.27 eV below r²SCAN's, and its conduction-band bottom 0.11 eV above r²SCAN's, whose gap is 0.59 eV with the supercell's settings. Unless it is said below, a deep level stays put while those edges move, so its depth changes by that edge's shift.", "The level (+1/0) is shallow: no deeper state of its electron was found by a search that began in PBEsol, and a hydrogen-like model with a calculated band mass of 0.41 free-electron masses binds it by roughly 0.026 eV. No negative state was found to be stable in the gap (though the crossing (+1/−1) lies only 0.17 eV inside the conduction band).", "At a charge of +1, one P atom nearby moves 1.8 Å, into the empty site (so that the vacancy is then on that atom's site), and then has 3 P at 2.16 to 2.25 Å, while one other P atom moves 1.1 Å towards the site.", "At a charge of −1 it or the atoms near it can rearrange, but the best such structure that was found misses being stable by 0.36 eV where it comes nearest: its 3 nearest P (at first 2.18 to 2.24 Å away) move about 0.35 Å inwards, and two P have formed a bond of 2.34 Å.", "A separate search, for the crystal's doping limits, found this defect lower, with a formation energy at the valence-band top of 1.73 eV at a charge of −1, though perhaps on another site. So a stable charge or a level may be missing or wrong here.", "At a charge of +1 the vacancy has moved from the site that is named to a neighbouring one, which may be of another kind. Only the nearest neighbours are listed, so longer bonds may be left out.", "The remaining notes are on the crystal's structure and ground state.", "At its size, the gap in r²SCAN is typically 20 to 40% too narrow, by our tests, and can be under half the real one."], "on_the_method": {"known_error": "This sort of defect wasn't checked systematically, but donors' levels deeper than 0.1 eV were 0.4 eV from measured ones on average, and anion vacancies' 0.6 eV; formation energies were 0.5 eV off for Schottky and Frenkel pairs, nearly all in halides, and a like calculation of neutral oxygen vacancies was 0.8 eV off."}}, "run_times": {"this_property": ["Our DFT code, r²SCAN single point (16 atoms, 30 k-points): 11 s on 4 vCPUs (AMD EPYC).", "Our DFT code, HSE06 single point with band energies (16 atoms, 48 k-points, bands at 3 k-points): 2.3 min on 16 vCPUs (Intel Xeon).", "Our DFT code, r²SCAN single point with band energies (16 atoms, 75 k-points, bands at 4 k-points): 8 s on 4 vCPUs (AMD EPYC).", "Our DFT code, r²SCAN DFPT Γ-point phonons, permittivity and Born charges with their ground state (16 atoms, 128 k-points, further k-points of its own for the field's response): 3.6 min on 16 vCPUs (AMD EPYC).", "pydefect, finite-size charge corrections, 16 runs: 2 to 4 s each on 4 vCPUs (AMD EPYC), summing to 46 s.", "Its runs, timed or not, include those on the perfect crystal, and any on an element, but not those behind its hull of competing phases."]}}